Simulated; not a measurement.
{"material": "amorphous SiO₂/largely crystalline HfO₂ with an oxide layer of 50% Ba and 50% Pa", "family": "dipole layers between amorphous silica and largely crystalline hafnia", "design": {"dopant": "Ba", "codopant": "Pa", "share": 50}, "added_cations_1e14_per_cm2": {"Ba": 3.63, "Pa": 3.63}, "method": "Learned potentials made this structure. NEP89 quenched the two films, and PET-MAD relaxed them, and then, with every mass set to 25 u, melted the middle of the stack at 5000 K, held it at 3200 K for 4.5 ps, cooled it to 1400 K in 9 ps and then to 100 K, and relaxed it. r²SCAN at 500 eV (PAW, Γ point, dipole correction) then relaxed it for up to 12 steps, towards 0.12 eV/Å. Atoms tagged 0 stayed where the potentials put them, and those tagged 2 moved as one body. The undoped stacks' and crystalline oxides' values were calculated beforehand in the DFT code, with the same PAW files. A threshold shift is the vacuum step of a blank, which is the same stack with a layer of HfO₂, less this stack's.", "check_against_measurements": "This method missed its check: for six elements, differences between mean shifts were 0.32 V off, where 0.25 was allowed and predicting no change gives 0.44. That supports a large change's direction, and not its size. The other quantities are unchecked. No measured shift was compared for Ba. No measured shift was compared for Pa.", "limits": "There is no silicon channel, gate metal or fixed charge, and the layer was put at the interface by hand. The potentials have no explicit long-range electrostatics. PET-MAD's energies favour large dipoles more than r²SCAN's do, so it probably exaggerates differences between layers. The slab's free faces can set its gap. The melt's height is fixed by an assumed volume for each oxide, which the added thickness mostly repeats.", "note": "This is one small glass. Its step scatters from glass to glass by 0.6 to 1.2 V, depending on the layer, so only the mean of many is a prediction. A state's shares are as the DFT code divides it among the atoms, and another division would give other shares.", "zero_of_the_shifts": "The blank only adds HfO₂ to HfO₂, which should shift nothing, yet its vacuum step lies 0.26 ± 0.05 V from that of the stack with no layer, for an unknown cause. So the zero of these shifts is unsure by about that much, and those from the blank were mostly more negative than the measured ones.", "threshold_shift_of_all_cells_V": {"mean": -0.665, "standard_error": 0.073, "cells": 128, "mean_from_the_stack_with_no_layer": -0.401}, "r2SCAN": {"vacuum_step_hafnia_less_silica_eV": -0.414, "slab_gap_eV": 2.142, "highest_filled_state_shares": {"Si": 0.03, "O": 0.95, "Hf": 0.01, "Ba": 0.01, "Pa": 0.0}, "lowest_empty_state_shares": {"Si": 0.0, "O": 0.1, "Hf": 0.01, "Ba": 0.0, "Pa": 0.89}, "threshold_shift_V": -0.834, "largest_force_left_eV_per_angstrom": 0.599, "dopants": {"Ba": {"effective_coordination_number": 5.57, "oxygen_bond_angstrom": 2.759, "share_of_its_oxygens_on_Si": 0.7, "share_of_its_oxygens_on_Hf": 0.35}, "Pa": {"effective_coordination_number": 5.11, "oxygen_bond_angstrom": 2.186, "share_of_its_oxygens_on_Si": 0.29, "share_of_its_oxygens_on_Hf": 0.81}}, "Si_O_Si_bridges": 38, "oxygens_on_one_Si": 20, "O_O_bonds": 0}, "structure_from_the_learned_potentials": {"cell_angstrom": [10.5, 10.5, 30.0], "elements": "Si O O O O O O Si O Si O O Si O Si Si O O O O O O O Si O Si Si Si O Si O O Si O Si O O O Si Si O O O O O O Si Si O O O O O O Si Si O O O O O Si Si O O O O Si O Si O Si Hf O O Hf O O Hf Hf Hf O O Hf O O Hf O O O O O O Hf Hf O O Hf O O O O O O O O Hf O O Hf O O Hf Hf O O Hf O O O O O O Hf O Hf O O O Hf O O O Hf Hf Hf Hf O O O O O Hf Hf O Ba Ba Pa O Pa O O O Pa O O O Pa O Ba O Ba O O O O", "tags": "1110101010101110100110010101011000111110100101100001110011010011010000012111122211122211212122121112111211122212212212112221211112122121212122221111111111111111111111", "positions_angstrom": [[6.787, 4.189, 13.259], [0.569, 5.586, 17.716], [2.058, 4.417, 10.915], [4.388, 4.452, 6.241], [7.26, 9.79, 16.671], [7.135, 4.186, 6.174], [6.264, 8.972, 13.802], [8.097, 5.47, 6.549], [6.819, 3.005, 12.088], [2.338, 1.19, 5.985], [6.53, 1.35, 9.977], [5.652, 2.505, 7.618], [5.258, 6.196, 9.135], [5.86, 6.772, 10.518], [3.848, 7.218, 15.538], [0.326, 8.301, 8.61], [5.089, 5.947, 20.08], [5.387, 7.601, 8.218], [7.51, 8.94, 7.152], [4.029, 5.0, 12.211], [2.456, 7.096, 11.456], [2.685, 3.723, 7.953], [7.8, 0.941, 7.742], [0.624, 3.888, 10.497], [9.202, 10.196, 5.596], [6.468, 1.494, 11.629], [0.176, 9.542, 5.928], [2.5, 8.727, 17.581], [9.549, 5.746, 5.848], [3.999, 1.022, 13.418], [8.724, 9.134, 13.996], [5.148, 8.707, 5.956], [6.307, 1.23, 8.39], [0.181, 9.492, 7.542], [8.579, 3.168, 15.337], [3.866, 5.732, 16.253], [9.397, 7.689, 9.285], [3.756, 5.846, 9.548], [9.176, 6.052, 9.402], [5.132, 10.328, 6.213], [8.19, 4.072, 14.038], [1.743, 5.409, 6.013], [5.978, 4.854, 8.455], [3.122, 10.222, 13.135], [0.517, 6.892, 7.82], [3.183, 1.623, 9.762], [3.074, 5.687, 11.071], [0.481, 6.482, 6.246], [0.49, 7.967, 5.46], [2.345, 2.781, 5.527], [3.814, 0.568, 5.668], [7.667, 8.184, 11.753], [1.125, 9.02, 9.779], [8.226, 5.834, 10.679], [2.765, 4.144, 6.383], [6.256, 7.944, 6.888], [10.44, 5.164, 9.809], [7.56, 0.337, 12.12], [8.501, 5.274, 8.124], [5.006, 1.058, 12.084], [6.557, 0.323, 5.55], [7.849, 10.387, 6.481], [7.542, 9.353, 12.915], [6.766, 5.75, 12.764], [1.267, 0.123, 5.356], [0.766, 2.692, 9.358], [5.297, 0.058, 7.838], [2.272, 2.344, 8.698], [1.971, 1.234, 7.569], [5.749, 4.013, 7.064], [7.004, 6.656, 6.269], [7.135, 6.672, 11.49], [10.033, 2.002, 24.209], [8.604, 9.202, 18.89], [9.919, 3.358, 20.121], [8.756, 5.542, 20.526], [4.912, 9.968, 19.925], [3.635, 3.751, 24.636], [2.192, 7.25, 23.114], [4.783, 5.499, 24.202], [4.001, 4.193, 20.047], [1.653, 4.332, 14.663], [2.678, 7.28, 20.919], [10.031, 5.502, 24.218], [6.033, 5.5, 22.617], [6.075, 0.249, 24.583], [8.365, 2.0, 20.394], [10.038, 0.631, 20.449], [8.883, 7.253, 24.645], [3.082, 2.42, 13.443], [8.886, 0.258, 24.644], [7.628, 0.028, 20.983], [8.884, 3.75, 24.639], [4.782, 8.997, 24.208], [9.205, 9.152, 20.666], [0.782, 8.995, 22.632], [7.799, 1.386, 18.667], [5.39, 2.212, 16.262], [2.285, 3.688, 21.033], [0.826, 3.753, 24.582], [2.772, 5.01, 18.739], [5.561, 3.947, 14.306], [3.639, 3.197, 16.183], [3.31, 8.998, 22.82], [7.581, 3.834, 20.988], [1.96, 2.275, 18.675], [7.311, 8.28, 15.446], [8.562, 2.003, 22.82], [0.826, 0.252, 24.582], [7.448, 7.252, 23.111], [9.572, 4.134, 16.21], [3.635, 7.25, 24.635], [10.034, 9.001, 24.22], [1.557, 6.656, 19.252], [8.561, 9.004, 22.833], [3.307, 5.5, 22.819], [3.655, 4.639, 14.103], [0.789, 2.001, 22.627], [1.191, 1.992, 15.912], [2.347, 0.548, 20.811], [0.781, 5.504, 22.631], [3.314, 1.999, 22.826], [6.076, 3.756, 24.583], [6.739, 10.171, 18.559], [3.635, 0.248, 24.639], [1.015, 2.131, 20.486], [6.112, 8.025, 18.785], [5.211, 0.89, 17.736], [2.678, 10.284, 17.724], [7.449, 0.253, 23.116], [7.848, 7.316, 21.031], [8.56, 5.503, 22.83], [6.075, 7.246, 24.578], [3.578, 0.889, 19.196], [7.446, 3.753, 23.111], [9.188, 5.99, 16.995], [4.782, 2.0, 24.215], [2.622, 8.215, 16.023], [6.036, 2.006, 22.632], [10.317, 6.839, 20.255], [0.825, 7.252, 24.592], [6.036, 8.996, 22.626], [2.197, 3.75, 23.11], [2.198, 0.249, 23.112], [4.606, 2.395, 19.943], [9.896, 10.363, 16.836], [9.972, 0.606, 10.441], [0.806, 2.339, 13.709], [9.39, 1.896, 14.77], [4.734, 7.984, 20.488], [9.264, 7.753, 16.167], [3.446, 7.715, 18.489], [1.048, 8.309, 18.191], [1.746, 3.735, 16.899], [7.239, 6.213, 16.182], [4.956, 1.086, 14.729], [3.5, 6.752, 14.053], [5.711, 6.056, 17.737], [7.288, 2.726, 16.17], [3.571, 9.684, 10.446], [5.257, 7.835, 16.038], [1.409, 8.366, 13.314], [10.421, 3.136, 11.744], [8.095, 5.691, 18.663], [0.5, 0.601, 12.813], [5.383, 4.147, 18.077]]}, "structure_after_r2SCAN": {"cell_angstrom": [10.5, 10.5, 30.0], "elements": "Si O O O O O O Si O Si O O Si O Si Si O O O O O O O Si O Si Si Si O Si O O Si O Si O O O Si Si O O O O O O Si Si O O O O O O Si Si O O O O O Si Si O O O O Si O Si O Si Hf O O Hf O O Hf Hf Hf O O Hf O O Hf O O O O O O Hf Hf O O Hf O O O O O O O O Hf O O Hf O O Hf Hf O O Hf O O O O O O Hf O Hf O O O Hf O O O Hf Hf Hf Hf O O O O O Hf Hf O Ba Ba Pa O Pa O O O Pa O O O Pa O Ba O Ba O O O O", "tags": "1110101010101110100110010101011000111110100101100001110011010011010000012111122211122211212122121112111211122212212212112221211112122121212122221111111111111111111111", "positions_angstrom": [[6.818, 4.17, 13.266], [0.594, 5.56, 17.535], [2.094, 4.45, 10.915], [4.388, 4.452, 6.241], [7.236, 9.602, 16.571], [7.135, 4.186, 6.174], [6.276, 8.881, 13.695], [8.097, 5.47, 6.549], [6.784, 2.954, 12.123], [2.338, 1.19, 5.985], [6.541, 1.362, 9.969], [5.652, 2.505, 7.618], [5.272, 6.202, 9.137], [5.9, 6.772, 10.509], [3.818, 7.119, 15.506], [0.326, 8.301, 8.61], [5.114, 5.87, 19.813], [5.387, 7.601, 8.218], [7.51, 8.94, 7.152], [4.108, 5.031, 12.164], [2.499, 7.132, 11.456], [2.685, 3.723, 7.953], [7.8, 0.941, 7.742], [0.67, 3.88, 10.511], [9.202, 10.196, 5.596], [6.484, 1.447, 11.622], [0.176, 9.542, 5.928], [2.536, 8.753, 17.509], [9.549, 5.746, 5.848], [4.117, 1.062, 13.438], [8.742, 9.148, 13.972], [5.148, 8.707, 5.956], [6.307, 1.23, 8.39], [0.181, 9.492, 7.542], [8.755, 2.998, 15.106], [3.844, 5.636, 16.231], [9.405, 7.67, 9.289], [3.764, 5.876, 9.538], [9.192, 6.029, 9.406], [5.132, 10.328, 6.213], [8.247, 4.07, 13.994], [1.743, 5.409, 6.013], [5.978, 4.854, 8.455], [2.926, 10.484, 13.288], [0.517, 6.892, 7.82], [3.184, 1.645, 9.774], [3.111, 5.718, 11.068], [0.481, 6.482, 6.246], [0.49, 7.967, 5.46], [2.345, 2.781, 5.527], [3.814, 0.568, 5.668], [7.758, 8.138, 11.719], [1.128, 9.014, 9.767], [8.242, 5.78, 10.674], [2.765, 4.144, 6.383], [6.256, 7.944, 6.888], [10.453, 5.138, 9.817], [7.58, 0.292, 12.064], [8.501, 5.274, 8.124], [5.049, 0.892, 12.063], [6.557, 0.323, 5.55], [7.849, 10.387, 6.481], [7.579, 9.318, 12.863], [6.799, 5.73, 12.766], [1.267, 0.123, 5.356], [0.776, 2.711, 9.336], [5.297, 0.058, 7.838], [2.272, 2.344, 8.698], [1.971, 1.234, 7.569], [5.749, 4.013, 7.064], [7.004, 6.656, 6.269], [7.17, 6.641, 11.482], [9.99, 1.645, 24.024], [8.623, 8.929, 18.712], [9.932, 3.032, 19.9], [8.776, 5.256, 20.35], [4.948, 9.909, 19.815], [3.592, 3.394, 24.45], [2.149, 6.893, 22.929], [4.74, 5.142, 24.017], [3.725, 4.387, 20.293], [1.74, 4.114, 14.606], [2.722, 6.841, 20.775], [9.988, 5.144, 24.032], [5.99, 5.143, 22.432], [6.032, -0.108, 24.398], [8.408, 1.705, 20.256], [10.055, 0.269, 20.326], [8.84, 6.896, 24.459], [3.351, 2.531, 13.323], [8.843, -0.099, 24.458], [7.596, -0.284, 20.781], [8.841, 3.393, 24.454], [4.738, 8.64, 24.022], [9.231, 8.801, 20.473], [0.739, 8.638, 22.447], [7.97, 1.119, 18.49], [5.604, 2.214, 16.238], [2.068, 3.41, 20.91], [0.783, 3.396, 24.397], [2.729, 4.902, 18.706], [5.626, 3.939, 14.346], [3.678, 3.039, 16.23], [3.267, 8.641, 22.635], [7.628, 3.543, 20.815], [1.906, 2.079, 18.483], [7.326, 8.14, 15.319], [8.519, 1.646, 22.635], [0.783, -0.105, 24.397], [7.405, 6.895, 22.925], [9.679, 3.914, 16.108], [3.591, 6.893, 24.449], [9.99, 8.644, 24.034], [1.516, 6.604, 19.041], [8.518, 8.647, 22.648], [3.264, 5.143, 22.633], [3.695, 4.56, 14.027], [0.746, 1.644, 22.441], [1.255, 1.779, 15.71], [2.44, 0.331, 20.58], [0.738, 5.148, 22.445], [3.27, 1.642, 22.64], [6.032, 3.4, 24.397], [6.782, 9.979, 18.472], [3.592, -0.109, 24.453], [0.987, 1.776, 20.288], [6.092, 7.922, 18.702], [5.387, 0.925, 17.746], [2.909, 10.27, 17.59], [7.406, -0.104, 22.93], [7.81, 6.96, 20.864], [8.517, 5.146, 22.644], [6.031, 6.889, 24.393], [3.704, 0.96, 19.058], [7.403, 3.396, 22.925], [9.222, 5.816, 16.804], [4.738, 1.643, 24.029], [2.63, 8.159, 15.977], [5.992, 1.649, 22.447], [10.308, 6.724, 20.108], [0.782, 6.895, 24.407], [5.993, 8.639, 22.44], [2.154, 3.392, 22.924], [2.155, -0.108, 22.926], [4.434, 2.718, 19.732], [9.816, 10.269, 16.682], [9.883, 0.603, 10.282], [1.083, 1.979, 13.512], [9.603, 1.869, 14.33], [4.731, 7.915, 20.325], [9.315, 7.584, 15.967], [3.42, 7.709, 18.443], [1.061, 8.389, 18.101], [1.78, 3.536, 16.759], [7.267, 6.116, 16.042], [5.085, 1.069, 14.703], [3.417, 6.678, 14.031], [5.784, 5.896, 17.578], [7.561, 2.249, 15.857], [3.501, 9.672, 10.468], [5.269, 7.676, 15.969], [1.321, 8.343, 13.315], [10.556, 3.07, 11.763], [8.142, 5.52, 18.488], [0.496, 0.366, 12.464], [5.907, 3.976, 17.379]]}, "run_times": ["melt and quench of 2 cells with the learned potential PET-MAD, 64 runs (166 atoms): 2,533 to 7,048 s each on 4 vCPUs (AMD EPYC, Intel Xeon).", "r²SCAN relaxation, 128 runs (166 atoms): 292 to 1,799 s each on 16 vCPUs (AMD EPYC, Intel Xeon).", "HSE06 single point, 4 runs (166 atoms): 450 to 884 s each on 16 vCPUs (AMD EPYC, Intel Xeon)."]}